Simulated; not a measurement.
{"formula": "Au2NbAl", "space_group": "P4/mmm", "property": "plasma frequency and Fermi velocity", "method": {"name": "r²SCAN", "program": "The DFT code and BoltzTraP2 26.3.1", "known_error": "In our tests on 28 metals, its plasma frequencies missed the measured ones by 13% in the median and were mostly too high, most of all in the magnets Fe and FeSn, at 1.7 and 2.6 times the measured."}, "notes": ["BoltzTraP2 interpolated the bands from 276 irreducible k-points. The sums over the Fermi surface are at 300 K, without spin–orbit coupling. The plasma frequency is Drude's, unscreened. All electrons are taken to have one mean free path λ, which isn't calculated. Correlations that make electrons heavier are left out."], "structure": {"cell": {"a": 3.008, "c": 7.368}, "sites": [["Au", "2g", 0, 0, 0.2716], ["Nb", "1c", 0.5, 0.5, 0], ["Al", "1d", 0.5, 0.5, 0.5]], "relaxed_in": "r²SCAN", "starting_structure": "a calculated one from the Alexandria database"}, "values": {"plasma_frequency_eV": 6.17, "rms_fermi_velocity_1e5_m_per_s": 6.95, "resistivity_times_mean_free_path_1e-16_ohm_m2": 9.62, "lowest_plasma_frequency_eV": 5.22, "highest_plasma_frequency_eV": 6.59, "resistivity_times_mean_free_path_along_best_axis_1e-16_ohm_m2": 8.39, "resistivity_times_mean_free_path_along_worst_axis_1e-16_ohm_m2": 13.6}, "ground_state": {"method": "r²SCAN", "program": "dft", "energy_above_hull_meV_per_atom": 63, "magnetic_order": "none"}, "notes_on_the_results": {"notes": ["The plasma frequency is 6.59 eV in the ab plane and 5.22 along c, with a root mean square of 6.17. On their own k-mesh, these sums have 0.50 states per eV and atom at the Fermi level.", "The resistivity times λ is 8.39 × 10⁻¹⁶ Ω m² in the ab plane and 13.6 along c, with a harmonic mean of 9.62."]}, "run_times": {"this_property": ["r²SCAN single point with band energies, 3 runs (4 atoms, 648 k-points): from 8 s (bands at 276 k-points) to 14 s (bands at 320 k-points) on 4 vCPUs (AMD EPYC), summing to 32 s.", "BoltzTraP2, band interpolation and Boltzmann transport, 2 runs (4 atoms, 3 bands): 9 s (115 irreducible k-points) and 10 s (276 irreducible k-points) on 4 vCPUs (AMD EPYC).", "Together these used 3.4 vCPU-minutes."]}}